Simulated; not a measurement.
{"formula": "PbZrO3", "space_group": "Pbam", "property": "point defect", "of": {"defect": "interstitial H"}, "method": {"name": "DD-RSH-CAM supercell at one k-point, with the atoms relaxed from where r²SCAN left them after a search in PBEsol, and corrected for its size, with r²SCAN's changes of energy in a larger supercell of 160 atoms", "program": "VASP 6.6.1, with our DFT code for the band gap and the permittivities, and pydefect 0.10.1 for the correction", "known_error": "Hydrogen's levels were 0.13 eV from measured ones on average in eight semiconductors, though in wide gaps it came out deep where a shallow state is also seen; those tests had no larger supercell and no relaxation in the hybrid."}, "notes": ["Charges from +1 to −3 were calculated, in a supercell of 80 atoms whose images lie 10.1 Å apart. There, at one mean-value k-point, away from Γ, VASP relaxed 54 defect structures with PBEsol, and then, with r²SCAN, the best at each charge that the defect held. A relaxation stops, often at its first step in the second functional, once it is predicted to gain under 4 meV more in the first or 8 meV in the second, and that gain is counted. One that runs out of steps may have up to 50 meV left. The size correction (after Kumagai and Oba) uses a static permittivity of 45 to 153 by axis.", "VASP then relaxed the perfect cell and six of the defect's structures in DD-RSH-CAM, on the same lattice. The perfect cell's atoms moved by up to 0.09 Å, which gained 0.22 eV, and the defect's structures were given the same moves beforehand. The valence-band top is the perfect cell's highest level, moved by r²SCAN's step from its k-point to the true top. The gap of 4.38 eV is DD-RSH-CAM's by our DFT code on r²SCAN's structure, plus the 0.04 eV by which relaxing widened it at the cell's k-point. These values leave out spin–orbit coupling, which narrows the ground state's gap by 0.29 eV. DD-RSH-CAM's share of exact exchange falls from 100% at short range to 18% at long range, which is the inverse of the crystal's electronic permittivity, and is half way between at 0.4 Å. Where a band edge is made of d levels whose shell isn't full, DD-RSH-CAM's gap can be far too wide: by 1 to 3 eV in the monoxides from MnO to NiO (Liu et al., 2020, J. Phys.: Condens. Matter 32, 015502). In our tests it is 0.7 eV too wide in TiO₂, whose shell is empty, and in LiCoO₂, whose cobalt has no moment, it is 6.5 eV where HSE06 gives 4.2.", "Only its likeliest places were calculated, so a lower one may have been missed.", "The remaining notes are on the crystal's structure and ground state.", "The gap in r²SCAN is typically 20 to 30% too narrow, by our tests.", "With spin–orbit coupling a gap in r²SCAN is usually too narrow, so it needn't be nearer the real one than the gap without."], "caution": "Some of these results are doubtful; see the notes after them.", "structure": {"cell": {"a": 5.917, "b": 11.825, "c": 8.221}, "sites": [["Pb", "4g", 0.2027, 0.1302, 0], ["Pb", "4h", 0.1936, 0.1243, 0.5], ["Zr", "8i", 0.2397, 0.3762, 0.2504], ["O", "4e", 0, 0, 0.2964], ["O", "4f", 0, 0.5, 0.269], ["O", "4g", 0.1987, 0.9031, 0], ["O", "4h", 0.2233, 0.8444, 0.5], ["O", "8i", 0.0328, 0.2383, 0.2205]], "relaxed_in": "r²SCAN", "starting_structure": "a measured one from the Crystallography Open Database"}, "values": {"stable_charges": null, "transition_levels": null}, "ground_state": {"method": "r²SCAN", "program": "our DFT code", "energy_above_hull_meV_per_atom": 34, "magnetic_order": "none"}, "notes_on_the_results": {"notes": ["With r²SCAN, VASP also relaxed the states that are stable or nearly so in a larger supercell, of 160 atoms whose images lie 14.4 Å apart, and corrected them likewise. That changed their energies by 0.00 eV at +1, +0.01 eV at 0, +0.04 eV at −1, +0.06 eV at −2 and +0.05 eV at −3. DD-RSH-CAM wasn't run in that cell, and its energies at those charges are given the same changes.", "Its levels in DD-RSH-CAM aren't settled, since the perfect crystal itself gains 0.42 eV in that hybrid, on r²SCAN's lattice, by the distortion that the defect sets off.", "Counting from the valence-band top, the study from r²SCAN's energies, in HSE06's gap of 3.9 eV, has (+1/−1) at 2.94 eV; (−1/−3) at 3.75 eV. That puts (+1/−1) 0.92 eV and (−1/−3) 0.11 eV below HSE06's conduction-band bottom. Not all of that study's levels are settled.", "These further numbers aren't settled. By DD-RSH-CAM's own states, at +1, 0, −1, −2 and −3, (+1/−1) lies 0.76 eV below the conduction-band bottom, (−1/−2) lies 0.22 eV below the conduction-band bottom, (−2/−3) lies 0.21 eV below the conduction-band bottom and (+1/0) lies 0.22 eV inside the conduction band.", "The remaining notes are on the crystal's structure and ground state.", "The ground state's band edges weren't searched for again with spin–orbit coupling, so its gap with that may be too wide."]}, "run_times": {"this_property": ["Our DFT code, r²SCAN DFPT permittivity and Born charges with their ground state (40 atoms, 16 k-points, further k-points of its own for the field's response): 35 s on 16 vCPUs (AMD EPYC).", "Our DFT code, RPA@r²SCAN dielectric matrix at one q-point with its ground state (40 atoms, 2 k-points, 2,400 empty bands, 100 eV screening cutoff): 3.2 min on 16 vCPUs (AMD EPYC).", "Our DFT code, DD-RSH-CAM single point (40 atoms, 18 k-points): 2.2 min on 32 vCPUs (AMD EPYC).", "Our DFT code, DD-RSH-CAM's screened stand-in single point with band energies (40 atoms, 18 k-points, bands at 5 k-points): 4.5 min on 32 vCPUs (AMD EPYC).", "Our DFT code, r²SCAN single point (40 atoms, 16 k-points): 17 s on 4 vCPUs (AMD EPYC).", "Our DFT code, HSE06 single point with band energies (40 atoms, 18 k-points, bands at 5 k-points): 3.3 min on 32 vCPUs (AMD EPYC).", "Our DFT code, r²SCAN single point with band energies (40 atoms, 32 k-points, bands at 4 k-points): 9 s on 16 vCPUs (AMD EPYC).", "Our DFT code, r²SCAN DFPT Γ-point phonons, permittivity and Born charges with their ground state (40 atoms, 16 k-points, further k-points of its own for the field's response): 2.6 min on 16 vCPUs (AMD EPYC).", "Our DFT code, r²SCAN DFPT Γ-point phonons with their ground state (40 atoms, 72 k-points): 5.9 min on 16 vCPUs (AMD EPYC).", "pydefect, finite-size charge corrections, 71 runs: 2 to 5 s each on 4 vCPUs, summing to 3.1 min.", "Its runs, timed or not, include those on the perfect crystal, and the semilocal search for the defect's structures."]}}